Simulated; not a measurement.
{"formula": "Sn2S3", "space_group": "Pnma", "property": "barrier to an ion's migration", "of": {"ion": "S", "charge": -2, "mechanism": "vacancy", "path": "the easiest"}, "method": {"name": "r²SCAN+rVV10 in a supercell, on paths from nudged elastic bands in the learned potential PET-MAD", "program": "The DFT code, with UPET 0.3.1 and ASE 3.30 for the paths", "known_error": "For doubly charged ions in crystals without moments we have compared only four barriers with measurements, which plain r²SCAN missed by 0.1 to 0.3 eV, three of them too low."}, "notes": ["The barrier is the least energy, above the lowest form of one isolated vacancy, at which the hops that were found join into an endless path. The energy to make the vacancy, its binding to other defects, and zero-point motion are left out.", "The supercell has 80 atoms and repeats every 11.7 Å, with the crystal's lattice held. The vacancy is made by removing S²⁻, against a uniform background charge, so no polaron goes with it.", "The potential's own figures come from structures that the learned potential PET-MAD relaxed and DFT didn't. The potential was trained on r²SCAN, and has no notion of charge.", "Within one search, any second potential only recalculates the energies, with no atom moved, and its figures aren't given here.", "An element's sites are numbered in the order in which the structure lists them.", "The search follows a limited number of forms and hops, and can miss a lower path.", "Fixed settings of the search for hops, unless a run says otherwise: BFGS relaxes the defect's forms to 0.015 eV/Å or for 150 steps, whichever comes first. Each hop is first relaxed halfway along, in up to 5 of the roomiest ways past the atoms in between. Only hops that may bear on a barrier, and a few more, get a band, by one of those ways. Another way gets one only if its middle lies below that band's top, so a lower way can be missed. A band starts with 5 to 9 images between its ends, and has springs of 1 eV/Å² and the improved tangent. FIRE moves it to 0.3 eV/Å or for 25 steps, and then, with its top image climbing and looser limits for the others, to 0.04 eV/Å or for 80 steps. A band that passes a resting place is split there. A top image that hasn't settled is then moved on its own, by BFGS. A hop is given up if its ends relax to other places, if over 0.12 eV/Å is left on its top image, or if an atom jumps over 2.2 Å between images. In a larger cell BFGS relaxes each form and saddle to 0.01 eV/Å or for 110 steps, with a saddle kept from moving along its unstable mode, or along its band if none is found. It counts as lost there if its fastest atom's distance to one of its 4 nearest neighbours changes by over 0.3 Å. Any band still running 120 minutes into the search is stopped, and so is any relaxation at 180 minutes.", "Fixed settings of the denser bands in PET-MAD: up to 12 hops that still have no saddle, and may decide the easiest path or the barrier that was asked for, get such bands from two starts, and keep the lower. Those have 7 to 35 images between their ends, whatever number the run has set, and springs of 5 eV/Å². FIRE moves them whole for up to 250 steps, and only then do their top images climb, by BFGS. They are given up 220 minutes into the search, and in this potential the search's other two limits on time are 180 minutes longer than usual.", "Fixed settings of DFT's correction of a hop: it takes up to 10 quasi-Newton steps, which start from the potential's force constants and move no atom over 0.2 Å. They end once the next is predicted to change the energy by under 0.02 eV, or 0.06 after the last that is allowed, and that change is added. A saddle whose first forces reach 0.15 eV/Å (rms) is also tested by a step off it, if any step is left.", "The values leave out spin–orbit coupling."], "caution": "Some of these results are doubtful; see the notes after them.", "values": {"barrier_eV": 0.81, "path_crosses_the_crystal": "along b", "hops_calculated_in_DFT": [{"between": "S3 and S2", "length_Å": 3.61, "saddle_above_the_lowest_form_eV": 0.81}, {"between": "S3 and S1", "length_Å": 3.63, "saddle_above_the_lowest_form_eV": 0.91}, {"between": "S2 and S1", "length_Å": 3.7, "saddle_above_the_lowest_form_eV": 1.08}], "energy_above_the_lowest_form_eV": {"S3": 0.0, "S2": 0.01, "S1": 0.21}, "neighbours_of_the_moving_ion": {"at_the_limiting_saddle": "2 Sn at 2.38 to 2.61 Å, 1 more Sn at 3.10 Å and 4 S at 3.20 to 3.58 Å", "nearest_other_atom_there": "Sn at 3.43 Å", "nearest_Sn_there_had_they_not_moved": "1.90 to 2.09 Å", "nearest_Sn_when_it_is_on_its_lattice_site": "3 at 2.56 to 2.74 Å"}, "by_the_learned_potential_alone": {"barrier_without_size_correction_eV": null, "energies_along_the_limiting_hop_without_size_correction_eV": [0.1, 0.24, 0.61, 0.92, 0.82, 0.61, 0.34, 0.09, 0.0], "limiting_hop_bows_by_Å": 0.4}}, "structure": {"cell": {"a": 8.974, "b": 3.758, "c": 14.084}, "sites": [["Sn", "4c", 0.0213, 0.25, 0.1682], ["Sn", "4c", 0.163, 0.25, 0.5517], ["S", "4c", 0.0199, 0.25, 0.3935], ["S", "4c", 0.1633, 0.25, 0.996], ["S", "4c", 0.2844, 0.25, 0.7122]], "relaxed_in": "r²SCAN+rVV10", "starting_structure": "a measured one from the Crystallography Open Database"}, "ground_state": {"method": "r²SCAN+rVV10", "program": "dft", "energy_above_hull_meV_per_atom": 0, "magnetic_order": "none"}, "notes_on_the_results": {"notes": ["As the potential relaxes it in this supercell, without DFT, the vacancy is lowest at S2. It is 0.06 eV higher at S3 and 0.18 eV higher at S1.", "The potential's figures are counted from its own lowest form, which it puts 0.06 eV below the one that is lowest in r²SCAN+rVV10.", "For the other forms, DFT's energy is that of a structure which the potential relaxed and DFT didn't, since DFT's forces on it were already small.", "The barrier isn't corrected for the strain between the defect and its periodic copies, which is often worth 0.1 eV. The potential's correction, from a cell of 320 atoms (20.6 Å), wasn't applied, since its energies shift there against each other by up to 0.31 eV, which is more than strain would explain, so the cell's size may matter more than usual. The potential's own barrier is about the same in both cells, at 0.92 and 0.92 eV.", "On the potential's vacancy and saddle, r²SCAN+rVV10 found forces of 0.10 eV/Å (rms). Relaxing them in r²SCAN+rVV10 moved atoms by up to 0.73 Å. That took 7 steps for the vacancy and 1 step for the saddle.", "Of 15 candidate hops, the potential has a finished band for 10. With no correction for the cell's size, it has the limiting hop's top at 0.92 eV. The lowest hops that this calculation left to the potential are one from S2 to S2, of 3.48 Å, with its top at 1.21 eV; one from S2 to S2, of 3.76 Å along b, at 1.26 eV; one from S2 to S1, of 3.56 Å in the ac plane, at 1.28 eV. Those with no finished band include one from S3 to S3, of 3.76 Å along b, whose roughly relaxed middle lies at 1.86 eV.", "Joining hops into one network in all three directions takes 1.57 eV, by a calculation that rests partly on structures which only the potential relaxed.", "The potential's own barrier has no value, since the vacancy's forms shift against each other by 0.23 eV between supercells of 80 and 320 atoms. Taken as they stand, its energies give 0.92 eV in this supercell.", "The remaining notes are on the crystal's structure and ground state.", "At its size, the gap in r²SCAN+rVV10 is typically 20 to 40% too narrow, by our tests, and can be under half the real one."]}, "run_times": {"this_property": ["The learned potential PET-MAD, relaxations and nudged elastic bands for a vacancy's hops, then single points of the smaller cell in PET-OMat (79 atoms, at least 10 paths, minima and saddles relaxed again with 319 atoms): 9.1 min on 16 vCPUs (AMD EPYC).", "The learned potential PET-MAD, finite-difference Hessian to precondition DFT's steps, 6 runs (79 atoms): 57 to 93 s each on 4 vCPUs (AMD EPYC), summing to 7.7 min.", "r²SCAN+rVV10 single point, 16 runs (79 atoms, 4 k-points, charged cell): 14 to 28 s each on 16 vCPUs (AMD EPYC), summing to 5.3 min.", "Together these used 4.3 vCPU-hours."]}}